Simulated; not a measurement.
{"formula": "ScPdAuIn", "space_group": "F-43m", "property": "Mössbauer parameters", "of": {"nucleus": "197Au"}, "method": {"name": "r²SCAN", "program": "dft", "known_error": "In our tests on ten salts, and no alloy, its splittings missed the measured ones by 0.4 mm/s on average, and by as much where they were small."}, "notes": ["The parameters are for atoms at rest. They are calculated with harder PAW data than usual. Velocities are for the γ ray of 77.3 keV.", "The line was fitted to shifts from −1.47 to +2.45 mm/s, so one outside that range may be further off.", "The values leave out spin–orbit coupling."], "values": {"sites": {"Au": {"isomer_shift_mm_per_s": null, "quadrupole_splitting_mm_per_s": 0}}}, "structure": {"cell": {"a": 6.634}, "sites": [["Sc", "4a", 0, 0, 0], ["Pd", "4c", 0.25, 0.25, 0.25], ["Au", "4d", 0.75, 0.75, 0.75], ["In", "4b", 0.5, 0.5, 0.5]], "relaxed_in": "r²SCAN", "starting_structure": "a calculated one from the Open Quantum Materials Database"}, "ground_state": {"method": "r²SCAN", "program": "dft", "energy_above_hull_meV_per_atom": 33, "magnetic_order": "none"}, "notes_on_the_results": {"notes": ["At Au the isomer shift comes out as +4.20 mm/s.", "By Löwdin's projections, Au's d orbitals hold 9.61 electrons. These counts move charge from anions to cations, so they compare only between sites with like neighbours, and to about 0.03 electron.", "The isomer shift is against a source in Pt, from the density at the nucleus by a straight line that is fitted to the measured shifts of 12 sites. It misses those by nearly a fifth of their range, so the shift isn't given as a value."]}, "run_times": {"this_property": ["r²SCAN single point with electric field gradients, 2 runs (4 atoms, 800 eV cutoff): 38 s (5,488 k-points) and 58 s (24×24×24 k-mesh) on 4 vCPUs (AMD EPYC).", "r²SCAN single point (4 atoms, 14×14×14 k-mesh): 13 s on 4 vCPUs (AMD EPYC).", "Together these used 7.3 vCPU-minutes."]}}